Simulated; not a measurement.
{"formula": "SrHfS3", "space_group": "Pnma", "property": "point defect", "of": {"defect": "interstitial S"}, "method": {"name": "HSE06 supercell at one k-point, with the atoms held where r²SCAN left them after a search in PBEsol, and corrected for its size", "program": "VASP 6.6.1, with our DFT code for the band gap and the permittivities, and pydefect 0.10.1 for the correction", "known_error": "This sort of defect wasn't checked systematically, but donors' levels deeper than 0.1 eV were 0.3 eV from measured ones on average, and anion vacancies' 0.5 eV."}, "notes": ["Charges from +4 to −2 were calculated, in a supercell of 60 atoms whose images lie 9.8 Å apart. There, at one mean-value k-point, away from Γ, VASP relaxed 23 defect structures with PBEsol, and then, with r²SCAN, the best at each charge that the defect held. A relaxation stops, often at its first step in the second functional, once it is predicted to gain under 4 meV more in the first or 8 meV in the second, and that gain is counted. One that runs out of steps may have up to 50 meV left. The size correction (after Kumagai and Oba) uses a static permittivity of 36 to 40 by axis.", "Only its likeliest places were calculated, so a lower one may have been missed. Only the nearest neighbours are listed, so longer bonds may be left out.", "The remaining notes are on the crystal's structure and ground state.", "The gap in r²SCAN is typically 20 to 30% too narrow, by our tests.", "With spin–orbit coupling a gap in r²SCAN is usually too narrow, so it needn't be nearer the real one than the gap without."], "caution": "The crystal's structure or ground state is in some doubt; see the notes after the results.", "structure": {"cell": {"a": 7.088, "b": 9.746, "c": 6.741}, "sites": [["Sr", "4c", 0.0768, 0.25, 0.4768], ["Hf", "4a", 0, 0, 0], ["S", "4c", 0.4823, 0.25, 0.5941], ["S", "8d", 0.1981, 0.548, 0.694]], "relaxed_in": "r²SCAN", "starting_structure": "a calculated one from the Materials Project"}, "values": {"host_band_gap_eV": 2.32, "stable_charges": [4, 2, 0, -2], "further_charges_may_be_stable": true, "transition_levels": [{"charges": "+4/+2", "above_valence_band_eV": 0.28, "below_conduction_band_eV": 2.04}, {"charges": "+2/0", "above_valence_band_eV": 0.68, "below_conduction_band_eV": 1.64}, {"charges": "0/-2", "above_valence_band_eV": 2.21, "below_conduction_band_eV": 0.11}]}, "ground_state": {"method": "r²SCAN", "program": "our DFT code", "energy_above_hull_meV_per_atom": 7, "magnetic_order": "none"}, "notes_on_the_results": {"notes": ["VASP then ran HSE06 on eight of the defect's structures and on the perfect cell, with the atoms held. Those are the states that were stable in r²SCAN or might become so, and the hybrid hasn't tested any other charge. The valence-band top is the perfect cell's highest level, moved by r²SCAN's step from its k-point to the true top, and the gap of 2.3 eV is HSE06's by our DFT code. These values leave out spin–orbit coupling, which narrows the ground state's gap by 0.11 eV.", "As the Fermi level rises through the gap, the defect's charge goes from +4 to +2, then 0, then −2. (+4/+2) lies 0.28 eV above the valence-band top and 2.04 eV below the conduction-band bottom. It takes more than one electron at once (negative U), and there the charge +3 lies 0.27 eV higher. (+2/0) lies 0.68 eV above the valence-band top and 1.64 eV below the conduction-band bottom. It takes more than one electron at once (negative U), and there the charge +1 lies 0.39 eV higher. (0/−2) lies 2.21 eV above the valence-band top and 0.11 eV below the conduction-band bottom. It takes more than one electron at once (negative U), and there the charge −1 lies 0.51 eV higher.", "Counting from the valence-band top, the study from r²SCAN's energies, in the same gap, has (+4/+2) at 0.23 eV; (+2/0) at 0.62 eV; (0/−2) at 2.19 eV.", "At a charge of −2, it has 2 Hf at 2.52 to 2.58 Å, 3 S at 2.80 to 2.85 Å and 2 Sr at 2.82 to 2.86 Å, and 2 S atoms have moved 0.7 to 0.8 Å away from it. At a charge of 0, it has 1 S at 2.08 Å, and one S atom has moved 1.1 Å away from it. At a charge of +2, it has 3 S at 2.14 to 2.56 Å. At a charge of +4, it has 2 S at 2.07 to 2.24 Å, and one S atom has moved 1.4 Å off its site.", "That near the valence-band top, and at so high a charge, (+4/+2) may not lie in the gap at all, given the error of the correction for the cell's size. That near the conduction-band bottom, and at so high a charge, (0/−2) may not lie in the gap at all, given the error of the correction for the cell's size. The search stops at a charge of +4, though the defect has more electrons to lose. So a level may be missing where the Fermi level is low.", "The remaining notes are on the crystal's structure and ground state.", "The crystal lies 7 meV per atom above another structure of this formula, one from OQMD in space group Pnma too but with its atoms arranged differently."]}, "run_times": {"this_property": ["Our DFT code, r²SCAN single point (20 atoms, 24 k-points): 33 s on 4 vCPUs (AMD EPYC).", "Our DFT code, HSE06 single point with band energies (20 atoms, 24 k-points, bands at 5 k-points): 4.3 min on 16 vCPUs (AMD EPYC).", "Our DFT code, r²SCAN single point with band energies (20 atoms, 54 k-points, bands at 4 k-points): 37 s on 4 vCPUs (AMD EPYC).", "Our DFT code, r²SCAN DFPT Γ-point phonons, permittivity and Born charges with their ground state (20 atoms, 36 k-points, further k-points of its own for the field's response): 3.1 min on 16 vCPUs (AMD EPYC).", "pydefect, finite-size charge corrections, 38 runs: 2 to 4 s each on 4 vCPUs, summing to 90 s.", "Its runs, timed or not, include those on the perfect crystal, and the semilocal search for the defect's structures."]}}